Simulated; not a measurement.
{"formula": "RbZn(HSeO3)2Cl", "space_group": "P2/c", "property": "point defect", "of": {"defect": "Ba on Rb's site"}, "method": {"name": "r²SCAN supercell at one k-point, searched from several starting structures in PBEsol, relaxed in VASP, given its energies by single points in our DFT code, corrected for its size, and set against HSE06's band edges", "program": "VASP 6.6.1 for the supercells' structures, with our DFT code for their energies, our DFT code for the band edges and the permittivity, and pydefect 0.10.1 for the correction", "known_error": "Twenty donors' levels were 0.15 eV from measured ones on average, but the seven deeper than 0.1 eV were 0.4 off and the worst 1.4; formation energies were 0.5 eV off for Schottky and Frenkel pairs, nearly all in halides, and a like calculation of neutral oxygen vacancies was 0.8 eV off. All those tests but the oxygen vacancies' had VASP's energies for the supercells, and not our DFT code's. The cells weren't relaxed again in our DFT code, which would usually change the energies only slightly."}, "notes": ["Charges from +1 to −3 were calculated, in a supercell of 104 atoms whose images lie 12.3 Å apart. There, at one mean-value k-point, away from Γ, VASP relaxed 20 defect structures with PBEsol, and then, with r²SCAN, the best at each charge that the defect held. A relaxation stops, often at its first step in the second functional, once it is predicted to gain under 4 meV more in the first or 8 meV in the second, and that gain is counted. One that runs out of steps may have up to 50 meV left. The size correction (after Kumagai and Oba) uses a static permittivity of 4.5 to 8.0 by axis.", "This Ba has its usual valence at a charge of +1, so at −1 and −3 the last electrons may be trapped on the host's atoms beside it. Only the nearest neighbours are listed, so longer bonds may be left out. HSE06 often makes so wide a gap too narrow, by a few tenths of an eV or, in the widest, by over 2 eV, so levels may lie further from one edge or both than is given, and one just inside the true gap may be missed. The edges' error also passes into the formation energies of charged states, and of those with a shallow or localised carrier.", "The remaining notes are on the crystal's structure and ground state.", "The gap in r²SCAN is typically 20 to 30% too narrow, by our tests."], "caution": "Some of these results are doubtful; see the notes after them.", "structure": {"cell": {"a": 6.426, "b": 6.157, "c": 10.733, "beta": 103.28}, "sites": [["Rb", "2e", 0, 0.1628, 0.25], ["Zn", "2f", 0.5, 0.5605, 0.25], ["H", "4g", 0.0687, 0.341, 0.589], ["Se", "4g", 0.2954, 0.311, 0.9886], ["Cl", "2f", 0.5, 0.9338, 0.25], ["O", "4g", 0.0326, 0.2155, 0.926], ["O", "4g", 0.2463, 0.4523, 0.1157], ["O", "4g", 0.3135, 0.491, 0.3835]], "relaxed_in": "r²SCAN", "starting_structure": "a measured one from the Crystallography Open Database"}, "values": {"host_band_gap_eV": 5.9, "stable_charges": [1], "further_charges_may_be_stable": true, "transition_levels": [], "formation_energy_with_fermi_level_at_valence_band_top_eV": {"+1": -1.85}, "formation_energy_with_fermi_level_in_mid_gap_eV": 1.1, "growth_for_these_energies": {"favours_the_defect": "most", "chemical_potentials_from_elements_at_0_K_eV": {"Ba": -6.75, "Rb": -3.25}, "in_equilibrium_with": ["Cl₂ gas at 1000 K and 1 bar", "elemental Se", "solid RbCl from the Materials Project", "solid BaSe₂O₅ from the Materials Project", "solid BaZn(SeO₃)₂ from the Materials Project", "solid ZnSeO₃·2H₂O (structure by analogy)"]}}, "ground_state": {"method": "r²SCAN", "program": "our DFT code", "energy_above_hull_meV_per_atom": 0, "magnetic_order": "none"}, "notes_on_the_results": {"notes": ["Aligned by the mean electrostatic potential, HSE06's valence-band top lies 0.60 eV below r²SCAN's, and its conduction-band bottom 0.39 eV above r²SCAN's, whose gap is 4.92 eV with the supercell's settings. Unless it is said below, a deep level stays put while those edges move, so its depth changes by that edge's shift.", "The formation energies and levels are from single points in our DFT code with r²SCAN, at the same k-point, on the structures that VASP relaxed: the perfect cell's and the defect's at charges of +1, 0, −1, −2 and −3. The elements' energies are our DFT code's too, as the chemical potentials are. The structures, the spins, the orbitals that decide which states count and the relaxation that follows a capture are VASP's. So are r²SCAN's own gap and band edges above.", "At a charge of +1, it has 8 O at 2.79 to 3.52 Å, 2 Cl at 3.32 to 3.35 Å and 2 H at 3.53 Å, where Rb had 8 O at 2.97 to 3.55 Å, 2 Cl at 3.51 Å and 2 H at 3.59 Å. At a charge of −1, it has 7 O at 2.58 to 3.03 Å, 3 H at 3.07 to 3.61 Å and 2 Cl at 3.37 to 3.44 Å, where Rb had 8 O at 2.97 to 3.55 Å, 2 Cl at 3.51 Å and 2 H at 3.59 Å (of which 1 O is now 3.85 Å away), and one O atom has moved 1.0 Å towards the defect's site. At a charge of −3, it has 7 O at 2.58 to 3.06 Å, 3 H at 3.08 to 3.58 Å and 1 Cl at 3.40 Å, where Rb had 8 O at 2.97 to 3.55 Å, 2 Cl at 3.51 Å and 2 H at 3.59 Å (of which 1 Cl is now 3.80 Å away and 1 O is now 3.77 Å away), and one O atom has moved 1.1 Å towards the defect's site.", "The following capture's numbers are only for information, and aren't settled, since the energy of one of its two charges isn't. At a charge of −1 the defect can capture a hole from the valence-band top, which frees 3.53 eV. The atoms then move, by 4.8 amu^½ Å in mass-weighted distance, and give 1.35 eV to phonons, so the emission peaks at 2.17 eV. Of that relaxation, 0.27 eV is the correction for the cell's size, mostly for the ions' polarisation beyond it. The motion and its forces are only those within the cell. By the forces that set off that motion, the phonons' mean energy is 72 meV, and so the Huang–Rhys factor is 19. That makes the band 0.74 eV wide at half its height in the cold, and 0.78 eV at 300 K. The two states' parabolas cross 0.87 eV up, which is the classical barrier to capture without light. Any error in HSE06's gap passes into these energies. This capture is at the level (0/−1), 3.53 eV above the valence-band top and 2.38 eV below the conduction-band bottom. That isn't among the levels above, since the state at a charge of 0 misses being stable by 0.27 eV where it comes nearest. In that state, with one unpaired electron and 88% of the atoms' spin on one Se and two O, it has 7 O at 2.67 to 2.99 Å, 3 H at 3.14 to 3.61 Å and 2 Cl at 3.36 to 3.42 Å, where Rb had 8 O at 2.97 to 3.55 Å, 2 Cl at 3.51 Å and 2 H at 3.59 Å (of which 1 O is now 3.77 Å away), and one O atom has moved 0.9 Å towards the defect's site.", "At a charge of −1, but for the move of the conduction-band bottom to HSE06's, electrons are bound hardly more deeply than in the perfect crystal, if at all, and may lie on the host. So that charge isn't counted. At a charge of −3, but for the move of the conduction-band bottom to HSE06's, electrons are bound hardly more deeply than in the perfect crystal, if at all, and may lie on the host. So that charge isn't counted. Whether a charge more negative than +1 is stable isn't known, since that turns on an energy that this method can't give.", "Cl₂, H₂ and O₂ are taken as no richer than at 1000 K and 1 bar, and all else is at 0 K. With the Fermi level less than 1.85 eV above the valence-band top its energy is below zero, so it would form until it had pushed the Fermi level back.", "At one or more charges, the potentials at the distant atoms, on which the correction for the supercell's size is aligned, disagree among themselves. So that correction is unusually uncertain there, and the values that it's likeliest to spoil aren't given."]}, "run_times": {"this_property": ["Our DFT code, r²SCAN single point (26 atoms, 24 k-points): 14 s on 4 vCPUs (Intel Xeon).", "Our DFT code, HSE06 single point with band energies (26 atoms, 12 k-points, bands at 1 k-point): 61 s on 16 vCPUs (Intel Xeon).", "Our DFT code, r²SCAN single point with band energies (26 atoms, 48 k-points, bands at 4 k-points): 13 s on 16 vCPUs (Intel Xeon).", "Our DFT code, r²SCAN DFPT Γ-point phonons, permittivity and Born charges with their ground state (26 atoms, 24 k-points, further k-points of its own for the field's response): 77 s on 16 vCPUs (Intel Xeon).", "pydefect, finite-size charge corrections, 22 runs: 2 to 4 s each on 4 vCPUs, summing to 55 s.", "Our DFT code, r²SCAN single point, 6 runs (104 atoms, 1 k-point): from 36 s to 2.7 min (spin-polarised) on 4 vCPUs (Intel Xeon), summing to 10 min.", "Its runs, timed or not, include those on the perfect crystal, and any on an element, but not those behind its hull of competing phases."]}}